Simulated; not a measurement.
{"formula": "TiNb3O2Cl7", "space_group": "C2/c", "property": "magnetic ground state among collinear orders", "method": {"name": "r²SCAN+U (U = 1.4 eV on Ti)", "program": "dft", "known_error": "On oxides and halides with a U in our tests, it told rightly whether a magnet has a net moment or is an antiferromagnet in 158 of 184, missed measured ordered moments by 0.3 μB on average, and gave an order to 10 of 11 that really have none. Its competing phases and elements may have used any of our builds. Put on one zero, their energies agreed within 0.13 meV per atom in nine of ten, but about one magnetic run in fifty ended in another state."}, "notes": ["The moments are spins alone, and a site's is that within a sphere whose radius is about 0.4 of its atom's shortest bond.", "A label such as Ti1 counts that element's sites, in the structure's order.", "In our tests on five chlorides and bromides, the gap in r²SCAN with a U was up to 1.5 eV too narrow.", "A U can give moments to a compound with one d electron that really has none, as it does the metal SrVO₃, and VO₂, whose ions really pair."], "caution": "Some of these results are doubtful; see the notes after them.", "values": {"magnetic_order": "ferromagnetic", "kind_of_order_is_decided_in_this_method": false, "net_moment_μB_per_formula_unit": 1.0, "magnetisation_T": 0.039, "site_moments_μB": {"Ti1": 0.71, "Ti2": 0.67}, "list_of_orders": [{"order": "spins opposed in none of the Ti1–Ti2 pairs at 3.60 Å, none of the Ti2–Ti2 pairs at 7.21 Å and all of the Ti1–Ti2 pairs at 8.94 Å", "energy_meV_per_magnetic_atom": -0.1}, {"order": "spins opposed in none of the Ti1–Ti2 pairs at 3.60 Å, none of the Ti2–Ti2 pairs at 7.21 Å and half of the Ti1–Ti2 pairs at 8.94 Å", "energy_meV_per_magnetic_atom": -0.1}, {"order": "parallel spins", "energy_meV_per_magnetic_atom": 0}, {"order": "spins opposed in all of the Ti1–Ti2 pairs at 3.60 Å, none of the Ti2–Ti2 pairs at 7.21 Å and none of the Ti1–Ti2 pairs at 8.94 Å", "energy_meV_per_magnetic_atom": 2.3}]}, "structure": {"cell": {"a": 12.767, "b": 14.731, "c": 12.809, "beta": 95.14}, "sites": [["Ti", "4a", 0, 0, 0], ["Ti", "4e", 0, 0.1124, 0.25], ["Nb", "8f", 0.1342, 0.2293, 0.6067], ["Nb", "8f", 0.1364, 0.3091, 0.3926], ["Nb", "8f", 0.2055, 0.1303, 0.4396], ["O", "8f", 0.0925, 0.1083, 0.5404], ["O", "8f", 0.0974, 0.1872, 0.3338], ["Cl", "4e", 0, 0.3791, 0.25], ["Cl", "4e", 0, 0.7937, 0.25], ["Cl", "8f", 0.0109, 0.3037, 0.9975], ["Cl", "8f", 0.1091, 0.0135, 0.8509], ["Cl", "8f", 0.1165, 0.1011, 0.1084], ["Cl", "8f", 0.1683, 0.3787, 0.6959], ["Cl", "8f", 0.1694, 0.468, 0.4524], ["Cl", "8f", 0.2486, 0.3355, 0.253]], "relaxed_in": "r²SCAN+U (U = 1.4 eV on Ti)", "starting_structure": "a calculated one from the Materials Project"}, "ground_state": {"method": "r²SCAN+U", "program": "dft", "energy_above_hull_meV_per_atom": 0}, "notes_on_the_results": {"notes": ["By their coarse meshes of k-points, the list's energies can be several meV off.", "The magnetic order is undecided, since the lowest states are too close to rank with confidence. One of them has opposed spins and no net moment, and the values are for another.", "No state is clearly lower than this one, of those found from nine collinear starts. The list's distances and energies, per Ti, are from rougher runs with fewer k-points, on the structure relaxed from parallel spins. With the full k-points, and relaxed only where that promised a gain, the best other state lies 0.1 meV per Ti lower. That is so slight that parallel spins are shown by convention. The gap depends on the order: in r²SCAN+U and on the same k-points, another state, with opposed spins and no net moment, has a gap that is 0.05 eV wider. The list leaves out further states, from +0.6 up.", "The electrons with a U may settle in several states, and this is the lowest that a search found in this cell."]}}